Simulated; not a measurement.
{"material": "amorphous SiO₂/largely crystalline HfO₂ with an oxide layer of 75% Zr and 25% Pm", "family": "dipole layers between amorphous silica and largely crystalline hafnia", "design": {"dopant": "Zr", "codopant": "Pm", "share": 25}, "added_cations_1e14_per_cm2": {"Pm": 1.81, "Zr": 5.44}, "method": "Learned potentials made this structure. NEP89 quenched the two films, and PET-MAD relaxed them, and then, with every mass set to 25 u, melted the middle of the stack at 5000 K, held it at 3200 K for 4.5 ps, cooled it to 1400 K in 9 ps and then to 100 K, and relaxed it. r²SCAN in our DFT code at 500 eV (PAW, Γ point, dipole correction) then relaxed it for up to 12 steps, towards 0.12 eV/Å. Atoms tagged 0 stayed where the potentials put them, and those tagged 2 moved as one body. The undoped stacks' and crystalline oxides' values were calculated beforehand in our DFT code, with the same PAW files. A threshold shift is the vacuum step of a blank, which is the same stack with a layer of HfO₂, less this stack's. The learned potential is poor for open 4f shells, so it melted La in place of Pm, and only the DFT relaxation tells the two apart. There Pm is trivalent, with its 4f electrons held in the core, so their levels are left out of the gap.", "check_against_measurements": "This method missed its check: for six elements, differences between mean shifts were 0.32 V off, where 0.25 was allowed and predicting no change gives 0.44. That supports a large change's direction, and not its size. The other quantities are unchecked. No measured shift was compared for Pm. No measured shift was compared for Zr.", "limits": "There is no silicon channel, gate metal or fixed charge, and the layer was put at the interface by hand. The potentials have no explicit long-range electrostatics. PET-MAD's energies favour large dipoles more than r²SCAN's do, so it probably exaggerates differences between layers. The slab's free faces can set its gap. The melt's height is fixed by an assumed volume for each oxide, which the added thickness mostly repeats.", "note": "This is one small glass. Its step scatters from glass to glass by 0.6 to 1.2 V, depending on the layer, so only the mean of many is a prediction. A state's shares are as our DFT code divides it among the atoms, and another division would give other shares.", "caution": "Some of these results are doubtful; see the notes after them.", "zero_of_the_shifts": "The blank only adds HfO₂ to HfO₂, which should shift nothing, yet its vacuum step lies 0.26 ± 0.05 V from that of the stack with no layer, for an unknown cause. So the zero of these shifts is unsure by about that much, and those from the blank were mostly more negative than the measured ones. This layer's mean shift is negative from the blank and positive from the stack with no layer, so the calculation doesn't show which way it moves a threshold.", "threshold_shift_of_all_cells_V": {"mean": -0.224, "standard_error": 0.069, "cells": 126, "mean_from_the_stack_with_no_layer": 0.037}, "r2SCAN": {"vacuum_step_hafnia_less_silica_eV": -1.41, "slab_gap_eV": 3.764, "highest_filled_state_shares": {"O": 0.96, "Si": 0.0, "Hf": 0.04, "Zr": 0.0, "Pm": 0.0}, "lowest_empty_state_shares": {"O": 0.46, "Si": 0.0, "Hf": 0.46, "Zr": 0.07, "Pm": 0.0}, "threshold_shift_V": -0.514, "largest_force_left_eV_per_angstrom": 0.091, "dopants": {"Pm": {"effective_coordination_number": 5.21, "oxygen_bond_angstrom": 2.369, "share_of_its_oxygens_on_Si": 0.33, "share_of_its_oxygens_on_Hf": 0.44}, "Zr": {"effective_coordination_number": 5.23, "oxygen_bond_angstrom": 2.073, "share_of_its_oxygens_on_Si": 0.24, "share_of_its_oxygens_on_Hf": 0.64}}, "Si_O_Si_bridges": 43, "oxygens_on_one_Si": 10, "O_O_bonds": 0}, "structure_from_the_learned_potentials": {"cell_angstrom": [10.5, 10.5, 29.0], "elements": "O O O O O Si O Si O O O O Si O Si O Si O Si O O O O Si O Si Si Si O Si O O O Si O Si Si O Si Si O O Si O O Si O Si O O O O O O O Si Si O O O O Si O O O O O O Si O O Si O O O O Hf O Hf Hf Hf Hf O O O O O O O Hf O O O O O O Hf O Hf Hf O O O O O O Hf O O O O Hf O Hf O O O Hf O Hf O O O O Hf O O O O O Hf Hf Hf O O Hf Hf O O Hf O Hf Hf Hf O O O O O O O Zr O O Pm Zr Pm Zr Zr O O O O O Zr O Zr", "tags": "11101000101010011001111111101001000111111101001000110011101000000100001011211122222121222121112122121111212211212121222222112212221211111211211211111111111111111111111", "positions_angstrom": [[3.314, 2.141, 9.586], [2.376, 7.667, 9.732], [6.548, 7.013, 12.507], [7.817, 4.798, 7.928], [10.407, 4.04, 12.231], [1.522, 1.25, 6.177], [5.402, 3.393, 7.671], [4.64, 0.647, 6.308], [4.442, 8.229, 14.136], [2.52, 8.545, 5.357], [4.231, 4.788, 9.731], [1.077, 5.396, 6.658], [4.227, 0.816, 9.338], [9.558, 6.74, 7.889], [8.636, 4.002, 6.772], [9.438, 0.955, 9.141], [2.572, 7.763, 11.322], [3.071, 0.876, 6.063], [10.462, 2.067, 8.53], [3.769, 8.804, 11.639], [2.052, 9.852, 16.695], [7.638, 6.647, 9.886], [3.243, 10.429, 13.677], [9.205, 4.086, 11.213], [8.679, 2.569, 10.958], [2.609, 1.381, 13.425], [4.289, 9.386, 13.037], [1.106, 8.886, 6.074], [7.963, 4.936, 11.879], [4.436, 5.568, 5.676], [0.708, 10.421, 5.614], [0.738, 2.659, 9.832], [4.964, 9.688, 5.674], [10.241, 6.297, 6.47], [1.336, 2.779, 5.571], [6.319, 0.688, 11.805], [3.676, 4.906, 11.256], [7.561, 0.187, 10.904], [4.362, 3.988, 13.982], [8.954, 0.994, 10.697], [3.042, 6.295, 11.766], [9.555, 4.901, 9.833], [2.011, 4.146, 6.204], [9.928, 0.197, 11.728], [1.316, 8.785, 7.701], [4.153, 4.334, 8.156], [2.097, 1.436, 11.88], [5.995, 3.208, 6.146], [0.04, 7.7, 5.692], [4.352, 5.691, 7.296], [5.618, 8.188, 20.06], [9.342, 0.875, 20.19], [7.597, 3.036, 6.041], [9.241, 5.176, 5.802], [3.114, 10.136, 9.338], [2.12, 2.485, 10.638], [7.751, 6.528, 11.539], [9.753, 3.099, 7.512], [9.04, 7.422, 11.963], [5.626, 4.54, 5.282], [3.855, 8.33, 7.596], [4.02, 8.399, 5.966], [4.667, 7.1, 5.23], [5.421, 1.825, 5.542], [1.115, 1.322, 7.722], [5.155, 0.875, 10.675], [2.792, 3.655, 7.557], [5.012, 0.698, 7.892], [2.661, 8.774, 8.618], [3.067, 4.83, 5.162], [2.441, 3.881, 11.367], [8.626, 5.834, 8.857], [0.761, 6.586, 14.976], [0.065, 1.202, 17.786], [2.187, 2.008, 23.837], [1.985, 0.722, 19.957], [4.082, 6.83, 19.439], [3.742, 8.542, 18.265], [7.436, 8.406, 23.41], [2.185, 5.82, 22.315], [0.436, 8.407, 23.413], [0.436, 3.156, 23.412], [7.436, 6.933, 22.022], [0.241, 8.866, 19.266], [0.435, 9.658, 21.828], [4.963, 0.283, 18.588], [0.437, 1.684, 22.022], [5.687, 7.261, 23.836], [0.437, 4.408, 21.83], [9.543, 2.933, 16.824], [9.184, 9.7, 23.783], [1.37, 1.549, 14.467], [2.185, 6.462, 20.145], [3.209, 5.823, 17.777], [9.185, 2.008, 23.836], [0.89, 3.688, 16.519], [3.937, 8.406, 23.413], [7.435, 1.683, 22.022], [5.95, 9.066, 18.226], [5.685, 5.82, 22.314], [7.921, 8.498, 18.845], [10.404, 6.721, 17.573], [6.353, 2.458, 19.332], [5.25, 6.349, 15.526], [2.186, 7.259, 23.838], [9.146, 6.138, 20.238], [5.685, 0.57, 22.312], [9.186, 7.259, 23.838], [7.399, 0.256, 17.784], [7.454, 3.23, 16.787], [3.934, 4.406, 21.831], [0.351, 6.964, 19.481], [7.435, 9.657, 21.826], [7.4, 2.738, 14.54], [3.934, 9.656, 21.829], [9.437, 3.268, 18.947], [2.183, 9.701, 23.786], [2.185, 0.571, 22.313], [0.436, 6.934, 22.023], [9.186, 0.571, 22.311], [5.686, 2.01, 23.837], [5.685, 4.452, 23.788], [7.521, 5.158, 18.545], [5.859, 6.882, 18.004], [7.436, 3.155, 23.413], [3.936, 1.684, 22.023], [9.116, 1.308, 15.517], [3.936, 6.932, 22.026], [7.434, 4.407, 21.829], [2.183, 4.45, 23.789], [5.684, 1.959, 17.513], [9.186, 5.82, 22.313], [7.21, 6.844, 19.723], [3.466, 1.813, 17.367], [4.943, 3.865, 17.333], [0.548, 0.197, 15.772], [2.975, 0.04, 18.337], [9.185, 4.449, 23.786], [5.619, 5.631, 20.261], [9.252, 10.039, 18.714], [5.686, 9.701, 23.785], [0.527, 2.134, 19.776], [7.681, 3.689, 19.822], [3.936, 3.155, 23.414], [9.122, 3.771, 14.945], [6.189, 8.932, 16.177], [7.899, 6.452, 15.662], [1.25, 8.225, 12.079], [4.684, 4.54, 12.474], [6.327, 1.288, 15.553], [3.754, 2.481, 13.747], [6.454, 7.549, 14.438], [5.772, 10.019, 12.822], [9.49, 9.425, 16.706], [0.846, 4.378, 14.137], [10.032, 8.95, 12.666], [3.076, 7.243, 15.886], [9.72, 7.443, 15.849], [6.38, 5.23, 16.75], [3.219, 4.712, 14.904], [1.848, 3.451, 19.128], [0.279, 9.188, 14.546], [6.82, 1.86, 12.823], [5.855, 3.974, 14.689], [7.677, 10.252, 15.768], [8.213, 8.814, 14.353], [2.761, 3.828, 17.438]]}, "structure_after_r2SCAN": {"cell_angstrom": [10.5, 10.5, 29.0], "elements": "O O O O O Si O Si O O O O Si O Si O Si O Si O O O O Si O Si Si Si O Si O O O Si O Si Si O Si Si O O Si O O Si O Si O O O O O O O Si Si O O O O Si O O O O O O Si O O Si O O O O Hf O Hf Hf Hf Hf O O O O O O O Hf O O O O O O Hf O Hf Hf O O O O O O Hf O O O O Hf O Hf O O O Hf O Hf O O O O Hf O O O O O Hf Hf Hf O O Hf Hf O O Hf O Hf Hf Hf O O O O O O O Zr O O Pm Zr Pm Zr Zr O O O O O Zr O Zr", "tags": "11101000101010011001111111101001000111111101001000110011101000000100001011211122222121222121112122121111212211212121222222112212221211111211211211111111111111111111111", "positions_angstrom": [[3.338, 2.151, 9.558], [2.412, 7.607, 9.675], [6.49, 6.973, 12.38], [7.817, 4.798, 7.928], [10.426, 4.088, 12.187], [1.522, 1.25, 6.177], [5.402, 3.393, 7.671], [4.64, 0.647, 6.308], [4.421, 8.128, 14.074], [2.52, 8.545, 5.357], [4.222, 4.785, 9.721], [1.077, 5.396, 6.658], [4.215, 0.803, 9.322], [9.558, 6.74, 7.889], [8.636, 4.002, 6.772], [9.445, 0.944, 9.116], [2.568, 7.711, 11.266], [3.071, 0.876, 6.063], [10.462, 2.067, 8.53], [3.777, 8.74, 11.578], [2.07, 9.672, 16.491], [7.598, 6.634, 9.836], [3.273, 10.357, 13.607], [9.218, 4.079, 11.188], [8.705, 2.553, 10.942], [2.654, 1.308, 13.334], [4.303, 9.292, 12.982], [1.106, 8.886, 6.074], [7.928, 4.883, 11.817], [4.436, 5.568, 5.676], [0.708, 10.421, 5.614], [0.748, 2.666, 9.82], [4.964, 9.688, 5.674], [10.241, 6.297, 6.47], [1.336, 2.779, 5.571], [6.325, 0.588, 11.739], [3.677, 4.88, 11.242], [7.564, 0.13, 10.81], [4.415, 3.892, 13.881], [8.946, 0.978, 10.664], [3.023, 6.254, 11.763], [9.563, 4.904, 9.816], [2.011, 4.146, 6.204], [9.906, 0.198, 11.715], [1.316, 8.785, 7.701], [4.153, 4.334, 8.156], [2.118, 1.367, 11.801], [5.995, 3.208, 6.146], [0.04, 7.7, 5.692], [4.352, 5.691, 7.296], [5.647, 8.033, 19.841], [9.356, 0.73, 19.972], [7.597, 3.036, 6.041], [9.241, 5.176, 5.802], [3.082, 10.142, 9.336], [2.135, 2.465, 10.608], [7.716, 6.473, 11.473], [9.753, 3.099, 7.512], [9.036, 7.316, 11.885], [5.626, 4.54, 5.282], [3.855, 8.33, 7.596], [4.02, 8.399, 5.966], [4.667, 7.1, 5.23], [5.421, 1.825, 5.542], [1.115, 1.322, 7.722], [5.14, 0.816, 10.653], [2.792, 3.655, 7.557], [5.012, 0.698, 7.892], [2.661, 8.774, 8.618], [3.067, 4.83, 5.162], [2.459, 3.836, 11.388], [8.626, 5.834, 8.857], [0.848, 6.421, 14.851], [0.101, 1.037, 17.58], [2.206, 1.834, 23.609], [2.031, 0.545, 19.743], [4.111, 6.674, 19.219], [3.795, 8.36, 17.994], [7.455, 8.232, 23.182], [2.204, 5.646, 22.087], [0.455, 8.233, 23.185], [0.455, 2.982, 23.184], [7.455, 6.759, 21.794], [0.29, 8.726, 19.044], [0.454, 9.484, 21.6], [4.994, 0.11, 18.397], [0.456, 1.51, 21.794], [5.706, 7.087, 23.608], [0.456, 4.233, 21.602], [9.618, 2.79, 16.662], [9.203, 9.526, 23.556], [1.408, 1.503, 14.361], [2.209, 6.322, 19.926], [3.251, 5.656, 17.579], [9.204, 1.834, 23.608], [0.956, 3.552, 16.373], [3.956, 8.232, 23.185], [7.454, 1.509, 21.794], [6.0, 8.908, 18.026], [5.704, 5.645, 22.086], [7.964, 8.34, 18.664], [10.403, 6.578, 17.397], [6.423, 2.269, 19.128], [5.261, 6.193, 15.373], [2.204, 7.085, 23.61], [9.173, 5.984, 20.022], [5.704, 0.396, 22.084], [9.205, 7.085, 23.61], [7.436, 0.098, 17.588], [7.526, 3.084, 16.595], [3.953, 4.232, 21.603], [0.372, 6.829, 19.297], [7.454, 9.483, 21.598], [7.486, 2.636, 14.414], [3.953, 9.482, 21.601], [9.52, 3.122, 18.752], [2.202, 9.527, 23.558], [2.204, 0.397, 22.085], [0.455, 6.76, 21.795], [9.205, 0.397, 22.083], [5.705, 1.836, 23.609], [5.704, 4.277, 23.56], [7.534, 4.95, 18.378], [5.936, 6.731, 17.796], [7.455, 2.981, 23.185], [3.955, 1.51, 21.795], [9.152, 1.18, 15.314], [3.954, 6.758, 21.798], [7.452, 4.232, 21.601], [2.202, 4.276, 23.561], [5.717, 1.775, 17.325], [9.205, 5.646, 22.086], [7.241, 6.674, 19.513], [3.499, 1.626, 17.165], [4.992, 3.687, 17.173], [0.587, 0.054, 15.589], [3.013, -0.149, 18.119], [9.204, 4.275, 23.558], [5.619, 5.484, 20.038], [9.278, 9.879, 18.504], [5.705, 9.527, 23.558], [0.584, 1.959, 19.585], [7.751, 3.481, 19.628], [3.955, 2.981, 23.186], [9.227, 3.666, 14.809], [6.244, 8.81, 15.984], [7.922, 6.316, 15.487], [1.223, 8.209, 11.944], [4.735, 4.505, 12.405], [6.372, 1.166, 15.391], [3.823, 2.387, 13.624], [6.453, 7.431, 14.33], [5.796, 9.906, 12.755], [9.524, 9.276, 16.51], [0.9, 4.247, 14.082], [9.99, 8.886, 12.541], [3.111, 7.014, 15.714], [9.762, 7.289, 15.661], [6.421, 5.066, 16.578], [3.233, 4.594, 14.773], [1.917, 3.272, 18.965], [0.308, 9.044, 14.38], [6.856, 1.751, 12.735], [5.905, 3.846, 14.582], [7.725, 10.133, 15.57], [8.238, 8.695, 14.172], [2.821, 3.651, 17.28]]}, "notes_on_the_results": {"known_limit": "Where our DFT code holds a lanthanide's 4f shell in the core, it uses pslibrary's PAW files with an added f projector. That projector was set by agreement with VASP, so a repeat in VASP isn't wholly independent. "}, "run_times": ["melt and quench of 2 cells with the learned potential PET-MAD, 64 runs (167 atoms): 2,367 to 5,759 s each on 4 vCPUs (AMD EPYC, Intel Xeon).", "r²SCAN relaxation in our DFT code, 127 runs (167 atoms): 127 to 958 s each on 16 vCPUs (AMD EPYC, Intel Xeon).", "HSE06 single point in our DFT code, 4 runs (167 atoms): 510 to 1,216 s each on 16 vCPUs (AMD EPYC, Intel Xeon)."]}